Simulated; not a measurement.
{"formula": "BaSrCu2Se2F2", "space_group": "P4mm", "property": "point defect", "of": {"defect": "N on Se's site", "site": ["Se", "1a", 0, 0, 0.501]}, "method": {"name": "r²SCAN supercell at one k-point, searched from several starting structures in PBEsol, corrected for its size, and set against HSE06's band edges", "program": "VASP 6.6.1, with our DFT code for the band edges and the permittivity, and pydefect 0.10.1 for the correction", "known_error": "Twenty-four acceptors' levels were 0.26 eV from measured ones on average, and mostly too deep; formation energies were 0.5 eV off for Schottky and Frenkel pairs, nearly all in halides, and a like calculation of neutral oxygen vacancies was 0.8 eV off."}, "notes": ["Charges from +1 to −1 were calculated, in a supercell of 64 atoms whose images lie 11.7 Å apart. There, at one mean-value k-point, away from Γ, VASP relaxed eleven defect structures with PBEsol, and then, with r²SCAN, the best at each charge that the defect held. A relaxation stops, often at its first step in the second functional, once it is predicted to gain under 4 meV more in the first or 8 meV in the second, and that gain is counted. One that runs out of steps may have up to 50 meV left. The size correction (after Kumagai and Oba) uses a static permittivity of 11.9 to 13.1 by axis. Of two sites it is on the one that is lowest at a charge of −1, by 0.01 eV in PBEsol. Its other charges were started only there, and on another site its levels may differ.", "F₂ and N₂ are taken as no richer than at 1000 K and 1 bar, and all else is at 0 K.", "The remaining notes are on the crystal's structure and ground state.", "r²SCAN puts Cu's and Ag's filled d levels too high, so such a compound's gap is typically 0.6 to 1.1 eV too narrow, and can close."], "caution": "Some of these results are doubtful; see the notes after them.", "values": {"host_band_gap_eV": 2.53, "stable_charges": [1, 0, -1], "transition_levels": [{"charges": "+1/0", "above_valence_band_eV": 0.34, "below_conduction_band_eV": 2.19}, {"charges": "0/-1", "above_valence_band_eV": 1.07, "below_conduction_band_eV": 1.46}], "formation_energy_with_fermi_level_at_valence_band_top_eV": {"+1": 3.62, "0": 3.96, "-1": 5.03}, "formation_energy_with_fermi_level_in_mid_gap_eV": 3.76, "growth_for_these_energies": {"favours_the_defect": "most", "chemical_potentials_from_elements_at_0_K_eV": {"N": -1.03, "Se": -0.54}, "in_equilibrium_with": ["the phases into which the crystal would decompose, in its place", "elemental Cu", "N₂ gas at 1000 K and 1 bar", "solid BaCuSeF from the Materials Project", "solid SrCuSeF from the Materials Project", "solid BaSe from the Materials Project", "solid SrF₂ from the Materials Project"]}, "unpaired_electrons": {"+1": 0, "0": 1, "-1": 0}, "capture_of_a_carrier": {"charge_before": 0, "captures": "electron", "zero_phonon_line_eV": 1.46, "relaxation_energy_eV": 0.55, "mean_phonon_energy_meV": 17, "huang_rhys_factor": 31.6, "classical_barrier_to_nonradiative_capture_eV": 0.37, "emission_peak_if_radiative_eV": 0.91, "emission_width_at_300_K_eV": 0.41}}, "structure": {"cell": {"a": 4.134, "c": 9.022}, "sites": [["Ba", "1a", 0, 0, 0], ["Sr", "1b", 0.5, 0.5, 0.3323], ["Cu", "2c", 0.5, 0, 0.659], ["Se", "1a", 0, 0, 0.501], ["Se", "1b", 0.5, 0.5, 0.8199], ["F", "2c", 0.5, 0, 0.1803]], "relaxed_in": "r²SCAN", "starting_structure": "a calculated one from the Open Quantum Materials Database"}, "ground_state": {"method": "r²SCAN", "program": "our DFT code", "energy_above_hull_meV_per_atom": 6, "magnetic_order": "none"}, "notes_on_the_results": {"notes": ["Aligned by the mean electrostatic potential, HSE06's valence-band top lies 0.63 eV below r²SCAN's, and its conduction-band bottom 0.09 eV above r²SCAN's, whose gap is 1.80 eV with the supercell's settings. Unless it is said below, a deep level stays put while those edges move, so its depth changes by that edge's shift.", "At a charge of −1, it has 4 Cu at 1.97 to 2.01 Å and 4 Sr at 3.26 to 3.30 Å, where Se had 4 Cu at 2.51 Å and 4 Sr at 3.30 Å. At a charge of 0, with one unpaired electron and 41% of the atoms' spin on one N, it has 4 Cu at 1.93 Å, where Se had 4 Cu at 2.51 Å and 4 Sr at 3.30 Å (of which 4 Sr are now 3.60 to 3.64 Å away), and lies 0.6 Å off the site. At a charge of +1, it has 4 Cu at 1.90 to 1.98 Å, where Se had 4 Cu at 2.51 Å and 4 Sr at 3.30 Å (of which 4 Sr are now 3.60 to 3.70 Å away), and lies 0.6 Å off the site.", "These energies put the crystal 6 meV per atom above its competing phases of other formulas, which is within the functional's error, so it is taken as level with them, which narrows the chemical potentials' range or fixes them.", "At a charge of 0 the defect can capture an electron from the conduction-band bottom, which frees 1.46 eV. The atoms then move, by 3.5 amu^½ Å in mass-weighted distance, and give 0.55 eV to phonons, so the emission peaks at 0.91 eV. Of that relaxation, 0.17 eV is the correction for the cell's size, mostly for the ions' polarisation beyond it. The motion and its forces are only those within the cell. By the forces that set off that motion, the phonons' mean energy is 17 meV, and so the Huang–Rhys factor is 32. That makes the band 0.23 eV wide at half its height in the cold, and 0.41 eV at 300 K. The two states' parabolas cross 0.37 eV up, which is the classical barrier to capture without light. Any error in HSE06's gap passes into these energies. Stiff modes rule the phonons' mean energy, so the Huang–Rhys factor is a lower bound. In our tests in GaN, this method's emission peaks were 0.15 to 0.9 eV too low.", "The level (+1/0) lies inside r²SCAN's own valence band, and would leave the gap if it moved with that edge to HSE06's. Only the nearest neighbours are listed, so longer bonds may be left out. HSE06 often makes so wide a gap too narrow, by a few tenths of an eV or, in the widest, by over 2 eV, so levels may lie further from one edge or both than is given, and one just inside the true gap may be missed. The edges' error also passes into the formation energies of charged states, and of those with a shallow or localised carrier."]}, "run_times": {"this_property": ["Our DFT code, r²SCAN single point (8 atoms, 64 k-points): 7 s on 4 vCPUs (Intel Xeon).", "Our DFT code, HSE06 single point (8 atoms, 64 k-points): 15 s on 16 vCPUs (AMD EPYC).", "Our DFT code, r²SCAN single point with band energies (8 atoms, 128 k-points, bands at 4 k-points): 12 s on 4 vCPUs (Intel Xeon).", "Our DFT code, r²SCAN DFPT Γ-point phonons, permittivity and Born charges with their ground state (8 atoms, 100 k-points, further k-points of its own for the field's response): 36 s on 16 vCPUs (AMD EPYC).", "pydefect, finite-size charge corrections, 18 runs: 2 to 4 s each on 4 vCPUs, summing to 46 s.", "Its runs, timed or not, include those on the perfect crystal, and any on an element, but not those behind its hull of competing phases."]}}